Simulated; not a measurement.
{"formula": "Zn3(BO3)2", "space_group": "P-1", "property": "dielectric response", "method": {"name": "r²SCAN perturbation theory, at 0 K", "program": "dft", "known_error": "In our tests against measurements, in r²SCAN, electronic permittivities of main-group and closed-shell compounds were typically 4% too high (65 crystals), and static ones under 20 were 4% off (85, mostly measured at room temperature)."}, "notes": ["The indices and the reflectance, at normal incidence, hold well below the gap and above the vibrations, and the polarisability is by Clausius and Mossotti's relation. A single permittivity is a mean over directions, and the single index and the reflectance follow from the mean electronic permittivity. The principal indices are listed lowest first, and the birefringence is their spread.", "Tensors have x along a and y in the plane of a and b, and a Born tensor is that of the atom at its site's listed position, with a row for each direction of the field. An element's sites are numbered in the structure's order.", "The listed frequencies are harmonic, at Γ and transverse, with each degenerate set given once. Stability away from Γ wasn't calculated.", "The remaining notes are on the crystal's structure and ground state.", "The gap in r²SCAN is typically 20 to 30% too narrow, by our tests."], "structure": {"cell": {"a": 6.292, "b": 8.234, "c": 10.016, "alpha": 90.16, "beta": 90.25, "gamma": 73.27}, "sites": [["Zn", "2i", 0.0151, 0.2885, 0.4186], ["Zn", "2i", 0.1083, 0.0665, 0.1566], ["Zn", "2i", 0.2227, 0.1054, 0.6767], ["Zn", "2i", 0.2498, 0.4006, 0.076], ["Zn", "2i", 0.4389, 0.7171, 0.1782], ["Zn", "2i", 0.4806, 0.7221, 0.6605], ["B", "2i", 0.1572, 0.577, 0.326], ["B", "2i", 0.1829, 0.5867, 0.8247], ["B", "2i", 0.3391, 0.9006, 0.9164], ["B", "2i", 0.3354, 0.9324, 0.4131], ["O", "2i", 0.0031, 0.3081, 0.1156], ["O", "2i", 0.0257, 0.7162, 0.3915], ["O", "2i", 0.1691, 0.0088, 0.8442], ["O", "2i", 0.1813, 0.0631, 0.3497], ["O", "2i", 0.2199, 0.5932, 0.1966], ["O", "2i", 0.2288, 0.4225, 0.3894], ["O", "2i", 0.2401, 0.6161, 0.6965], ["O", "2i", 0.3053, 0.4478, 0.8945], ["O", "2i", 0.3296, 0.9042, 0.0535], ["O", "2i", 0.3273, 0.9138, 0.5495], ["O", "2i", 0.4903, 0.2136, 0.1488], ["O", "2i", 0.498, 0.1787, 0.6597]], "relaxed_in": "r²SCAN", "starting_structure": "a calculated one from the Materials Project"}, "values": {"static_permittivity": 6.99, "electronic_permittivity": 2.98, "ionic_permittivity": 4.01, "refractive_index": 1.73, "principal_refractive_indices": [1.666, 1.754, 1.761], "birefringence": 0.095, "reflectance_below_the_gap": 0.071, "electronic_polarisability_Å3_per_formula_unit": 11.8, "static_permittivity_tensor": [[7.65, 0.5, 0.07], [0.5, 6.6, -0.07], [0.07, -0.07, 6.73]], "electronic_permittivity_tensor": [[2.9, -0.13, -0.08], [-0.13, 2.98, -0.05], [-0.08, -0.05, 3.06]], "born_charges_e": [{"site": "Zn1", "mean": 2.1, "tensor": [[2.01, 0.01, -0.03], [0.06, 2.04, 0.05], [-0.02, -0.07, 2.26]]}, {"site": "Zn2", "mean": 2.12, "tensor": [[2.2, -0.03, 0.05], [-0.16, 2.11, 0.13], [-0.04, 0.17, 2.06]]}, {"site": "Zn3", "mean": 2.1, "tensor": [[2.19, -0.09, -0.13], [-0.16, 2.09, -0.22], [-0.07, -0.09, 2.01]]}, {"site": "Zn4", "mean": 2.09, "tensor": [[2.08, -0.02, -0.03], [0.01, 1.99, -0.13], [-0.14, -0.05, 2.21]]}, {"site": "Zn5", "mean": 2.08, "tensor": [[1.94, -0.03, 0.02], [0.1, 2.29, 0.12], [-0.06, -0.03, 2.02]]}, {"site": "Zn6", "mean": 2.1, "tensor": [[2.23, -0.09, -0.17], [-0.17, 2.0, -0.18], [-0.07, -0.23, 2.06]]}, {"site": "B1", "mean": 2.09, "tensor": [[0.95, -0.52, -0.93], [-0.49, 2.92, 0], [-0.74, 0.19, 2.38]]}, {"site": "B2", "mean": 2.05, "tensor": [[1.65, -0.96, -0.48], [-0.81, 2.17, -0.67], [-0.36, -0.6, 2.32]]}, {"site": "B3", "mean": 2.14, "tensor": [[1.66, -0.93, -0.05], [-0.96, 1.71, 0.27], [0.12, 0.03, 3.03]]}, {"site": "B4", "mean": 2.21, "tensor": [[1.61, -0.93, -0.12], [-0.86, 1.98, -0.36], [-0.28, -0.16, 3.05]]}, {"site": "O1", "mean": -1.73, "tensor": [[-2.01, 0.38, 0.46], [0.34, -1.92, -0.07], [0.33, 0.01, -1.25]]}, {"site": "O2", "mean": -1.79, "tensor": [[-1.31, 0.66, 0.37], [0.61, -2.23, -0.38], [0.28, -0.44, -1.84]]}, {"site": "O3", "mean": -1.75, "tensor": [[-1.89, 0.26, -0.18], [0.35, -1.5, 0.46], [-0.27, 0.58, -1.85]]}, {"site": "O4", "mean": -1.8, "tensor": [[-1.41, 0.6, -0.36], [0.58, -2.09, 0.38], [-0.35, 0.36, -1.89]]}, {"site": "O5", "mean": -1.72, "tensor": [[-1.46, -0.27, 0.53], [-0.28, -1.55, -0.17], [0.46, -0.11, -2.14]]}, {"site": "O6", "mean": -1.72, "tensor": [[-1.51, 0.13, 0.24], [0.14, -2.35, 0.43], [0.27, 0.29, -1.29]]}, {"site": "O7", "mean": -1.7, "tensor": [[-1.76, -0.03, 0.23], [-0.1, -1.22, 0.51], [0.18, 0.39, -2.13]]}, {"site": "O8", "mean": -1.75, "tensor": [[-1.34, 0.67, 0.01], [0.58, -2.06, 0.58], [0.06, 0.57, -1.85]]}, {"site": "O9", "mean": -1.79, "tensor": [[-1.13, 0.27, 0.15], [0.25, -1.45, -0.09], [0.11, 0.02, -2.79]]}, {"site": "O10", "mean": -1.82, "tensor": [[-1.16, 0.04, 0.04], [0.08, -1.53, 0.26], [0.08, 0.19, -2.78]]}, {"site": "O11", "mean": -1.77, "tensor": [[-1.69, 0.65, 0.15], [0.65, -1.81, -0.39], [0.22, -0.39, -1.81]]}, {"site": "O12", "mean": -1.75, "tensor": [[-1.85, 0.24, 0.23], [0.25, -1.6, -0.53], [0.27, -0.62, -1.81]]}], "infrared_active_frequencies_cm-1": [66, 86, 96, 106, 110, 119, 127, 132, 137, 142, 149, 159, 160, 167, 176, 185, 194, 204, 212, 230, 239, 251, 259, 267, 282, 300, 327, 370, 384, 387, 399, 412, 425, 432, 439, 447, 462, 469, 486, 620, 627, 643, 649, 664, 673, 675, 692, 703, 708, 727, 751, 946, 953, 957, 961, 1237, 1247, 1268, 1275, 1296, 1298, 1337, 1367], "permittivity_that_each_adds": [0.02, 0.01, 0.0, 0.06, 0.03, 0.05, 0.03, 0.0, 0.46, 0.1, 0.11, 0.21, 0.36, 0.21, 0.07, 0.09, 0.07, 0.01, 0.03, 0.07, 0.05, 0.05, 0.04, 0.15, 0.12, 0.11, 0.04, 0.17, 0.25, 0.1, 0.06, 0.09, 0.04, 0.05, 0.02, 0.02, 0.01, 0.02, 0.01, 0.0, 0.0, 0.0, 0.01, 0.01, 0.01, 0.01, 0.07, 0.02, 0.03, 0.01, 0.0, 0.0, 0.0, 0.0, 0.0, 0.15, 0.18, 0.06, 0.0, 0.01, 0.01, 0.02, 0.0], "other_optical_frequencies_cm-1": [49, 72, 82, 84, 93, 97, 107, 116, 121, 131, 134, 142, 143, 157, 160, 174, 179, 185, 198, 201, 204, 219, 227, 240, 246, 252, 265, 276, 311, 317, 359, 374, 399, 405, 422, 424, 431, 439, 444, 451, 472, 488, 621, 631, 645, 657, 659, 676, 678, 697, 713, 726, 731, 753, 952, 957, 959, 964, 1239, 1246, 1252, 1264, 1274, 1285, 1304, 1360], "highest_polar_longitudinal_frequency_cm-1": 1397}, "measured": ["Measured on Zn3(BO3)2 (phase not stated): refractive index 1.72 (at 589 nm, greatest principal value).", "Measured on Zn3(BO3)2 (phase not stated): refractive index 1.669 (at 589 nm, least principal value)."], "ground_state": {"method": "r²SCAN", "program": "dft", "energy_above_hull_meV_per_atom": 25, "magnetic_order": "none"}, "notes_on_the_results": {"notes": ["Of the 4.01 that the ions add to the mean permittivity, 0.46 comes from the vibration at 137 cm⁻¹ (kinetic energy 54% Zn and 40% O) and 0.36 from that at 160 cm⁻¹ (63% Zn and 34% O). The polar vibrations' mean frequency, weighted by what each adds and taken over inverse squares, is 203 cm⁻¹. That leaves out those under 110 cm⁻¹, which together add only 0.09.", "The lowest optical vibration's kinetic energy is 78% Zn and 19% O, and the highest one's 71% B and 29% O.", "The structure's symmetry forbids piezoelectricity."]}, "run_times": {"this_property": ["r²SCAN DFPT Γ-point phonons, permittivity and Born charges with their ground state (44 atoms, 24 k-points, further k-points of its own for the field's response): 3.9 min on 16 vCPUs (AMD EPYC)."]}}